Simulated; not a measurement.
{"material": "amorphous Si₅₅B₄₅ oxynitride with 37% N", "family": "silicate glasses and oxynitrides", "design": {"base": "Si", "second": "B", "second_percent": 45, "third": null, "third_percent": 0, "fourth": null, "fourth_percent": 0, "nitrogen": 37}, "nominal_atomic_percent": {"B": 18.02, "N": 22.19, "O": 37.78, "Si": 22.02}, "method": "One cell of this glass, which learned potentials quenched from the melt and DFT then relaxed. One cell's values scatter about the glass's. Springs kept the hot anions from pairing. So fast a quench leaves more disorder than a real glass has, and the composition may really crystallise or unmix. VASP then calculated the cells in r²SCAN+rVV10 at one k-point, without spin. A learned potential proposes how the ions follow a strain or a field, and directions in which it slides are pinned. That can leave one cell's modulus a fifth too high. The moduli are Voigt's averages, an upper bound. Neighbours are counted within 1.32 times the cation's usual distance to its three nearest anions, and their means are over the cations. The mean bond length averages each kind of bond's median. The formation energy is from the elements' crystals and molecules, with no correction. The electrons' responses are plain r²SCAN's. The spectrum is of independent electrons on a finer mesh, with the empty bands raised by HSE06's shift. Tauc's line is fitted where α is 30,000 to 200,000 per cm, and no gap is given where it ends well below the cells' lowest transitions. The index is at 633 nm, from ε∞ in a finite field, with that spectrum's dispersion.", "check_against_measurements": {"summary": "Against measurements on dense films and bulk glasses of oxides and oxynitrides, this method's mean error, and its root-mean-square error in a change, were: density 1% low and 5% (45 cases); Young's modulus 18% low and 21% (29 cases); index 1% high and 3% (34 cases); dielectric constant κ 3% low and 37% (76 cases); Tauc gap 13% low and 23% (31 cases, and 1 with no value). Over amorphous materials of all sorts, they were 1% high and 2% for 50 bond lengths, and 1% high and 13% for 53 coordination numbers. No formation energy or thermal conductivity was compared.", "properties": {"density": {"bar": "met", "least_change_taken_as_resolved": "12%"}, "Young's modulus": {"bar": "missed, with an error in a change of 21% (23% among films), against a bar of 11% and 64% for predicting no change", "least_change_taken_as_resolved": "26%"}, "refractive index": {"bar": "missed, with an error in a change of 4.1% among films, against a bar of 3.5% and 19% for predicting no change", "least_change_taken_as_resolved": "7%"}, "dielectric constant κ": {"bar": "missed, with an error in a change of 37% (45% among films), against a bar of 15% and 90% for predicting no change", "least_change_taken_as_resolved": "57%"}, "Tauc gap": {"bar": "missed, with an error in a change of 23%, against a bar of 9% and 39% for predicting no change", "least_change_taken_as_resolved": "26%"}, "mean bond length": {"bar": "missed, with an error in a change of 2.7% among films, against a bar of 2% and 22% for predicting no change", "least_change_taken_as_resolved": "4%"}, "mean coordination number": {"bar": "missed, with an error in a change of 13% (15% among films), against a bar of 10% and 69% for predicting no change", "least_change_taken_as_resolved": "17%"}}}, "caution": "Some of these results are doubtful; see the notes after them.", "atoms_in_the_cell": {"B": 18, "N": 22, "O": 36, "Si": 21}, "density_g_per_cm3": 2.32, "youngs_modulus_gpa": 101.22, "mean_coordination": 3.487, "mean_bond_length_angstrom": 1.57, "formation_energy_ev_per_atom": -2.022, "static_dielectric_constant": 4.753, "refractive_index": 1.654, "tauc_gap_ev": 5.046, "bulk_modulus_gpa": 71.051, "shear_modulus_gpa": 40.085, "electronic_dielectric_constant": 2.684, "hse06_gap_between_levels_at_gamma_ev": 5.223, "failures": [], "structure_from_the_learned_potential": {"cubic_cell_side_angstrom": 10.622, "positions_angstrom": {"B": [[3.182, 4.809, 0.555], [8.637, 9.697, 3.799], [6.526, 0.524, 8.285], [5.408, 4.519, 10.146], [5.172, 1.178, 4.309], [0.098, 0.413, 4.463], [5.908, 3.074, 5.734], [7.822, 5.49, 9.056], [1.226, 5.169, 4.936], [10.562, 0.794, 10.029], [0.028, 8.328, 1.893], [9.503, 9.493, 0.014], [4.911, 6.611, 0.893], [7.0, 8.935, 7.271], [5.24, 7.573, 6.687], [2.336, 3.044, 6.197], [9.382, 7.246, 9.735], [7.318, 6.411, 0.477]], "N": [[7.148, 1.736, 8.879], [0.633, 5.609, 6.194], [9.37, 7.128, 6.427], [7.255, 10.002, 7.912], [9.643, 8.858, 1.295], [9.823, 8.641, 9.454], [9.149, 4.014, 5.684], [4.936, 3.246, 9.675], [3.88, 7.448, 1.439], [4.391, 6.471, 6.283], [1.572, 7.702, 7.727], [5.628, 3.727, 7.034], [9.27, 0.324, 10.465], [6.669, 7.839, 6.479], [6.678, 4.684, 9.373], [10.563, 6.439, 9.694], [2.014, 5.638, 0.587], [4.427, 8.414, 7.603], [4.582, 5.286, 0.437], [8.071, 6.658, 9.863], [1.17, 7.71, 2.356], [0.982, 2.802, 6.75]], "O": [[8.689, 5.059, 8.045], [2.849, 3.492, 0.529], [8.204, 2.797, 0.595], [8.088, 8.557, 4.32], [7.672, 5.398, 1.321], [9.925, 9.987, 4.145], [5.859, 1.363, 3.156], [5.493, 1.792, 5.502], [2.585, 2.232, 8.792], [2.925, 9.82, 1.551], [3.031, 4.165, 6.46], [2.072, 5.982, 4.203], [3.333, 8.425, 3.778], [10.152, 4.475, 0.955], [6.182, 7.107, 0.754], [2.892, 2.171, 5.345], [1.818, 8.215, 10.42], [5.498, 9.496, 2.36], [0.809, 4.053, 9.249], [1.054, 8.155, 5.121], [3.701, 1.129, 0.282], [1.441, 0.157, 4.542], [0.907, 3.941, 4.418], [10.59, 1.648, 8.972], [3.599, 5.697, 8.412], [8.597, 3.869, 3.057], [7.72, 6.006, 4.606], [5.136, 0.532, 8.135], [3.101, 9.937, 9.278], [7.916, 10.499, 2.993], [10.156, 1.638, 4.706], [2.985, 10.512, 6.709], [6.558, 3.712, 4.727], [6.762, 0.6, 0.742], [4.121, 0.286, 4.312], [1.097, 0.345, 0.02]], "Si": [[6.236, 3.182, 8.588], [1.066, 2.695, 8.438], [3.269, 7.122, 7.591], [7.994, 4.396, 4.466], [2.24, 7.234, 1.032], [0.551, 5.068, 10.468], [4.32, 4.924, 7.057], [9.562, 5.367, 6.695], [4.007, 8.903, 2.344], [2.824, 0.563, 5.258], [1.948, 7.58, 3.904], [3.537, 2.488, 10.097], [0.499, 7.309, 6.379], [2.662, 10.525, 0.107], [8.001, 7.389, 5.414], [6.499, 0.156, 2.267], [10.549, 3.04, 5.403], [3.963, 10.04, 7.924], [7.893, 1.371, 10.454], [8.655, 4.102, 1.447], [0.756, 7.876, 9.245]]}}, "structure_relaxed_by_dft": {"cubic_cell_side_angstrom": 10.61, "positions_angstrom": {"B": [[3.17, 4.797, 0.559], [8.639, 9.681, 3.764], [6.52, 0.522, 8.294], [5.402, 4.513, 10.157], [5.198, 1.163, 4.309], [0.118, 0.411, 4.42], [5.907, 3.074, 5.728], [7.807, 5.495, 9.05], [1.241, 5.169, 4.938], [10.545, 0.795, 10.02], [10.603, 8.297, 1.905], [9.482, 9.478, 0.023], [4.895, 6.603, 0.904], [7.006, 8.906, 7.31], [5.226, 7.588, 6.664], [2.34, 3.045, 6.167], [9.371, 7.239, 9.719], [7.308, 6.418, 0.487]], "N": [[7.147, 1.742, 8.861], [0.633, 5.611, 6.182], [9.359, 7.131, 6.434], [7.228, 9.962, 7.986], [9.596, 8.792, 1.276], [9.812, 8.64, 9.442], [9.142, 4.007, 5.675], [4.934, 3.239, 9.678], [3.863, 7.436, 1.451], [4.382, 6.482, 6.259], [1.574, 7.699, 7.718], [5.614, 3.728, 7.021], [9.259, 0.328, 10.471], [6.662, 7.834, 6.486], [6.664, 4.686, 9.362], [10.555, 6.433, 9.677], [2.004, 5.629, 0.585], [4.415, 8.422, 7.585], [4.567, 5.275, 0.454], [8.066, 6.651, 9.863], [1.15, 7.702, 2.369], [0.993, 2.793, 6.733]], "O": [[8.667, 5.055, 8.027], [2.831, 3.478, 0.527], [8.17, 2.793, 0.604], [8.086, 8.563, 4.327], [7.663, 5.399, 1.328], [9.934, 9.973, 4.09], [5.874, 1.355, 3.146], [5.525, 1.777, 5.502], [2.59, 2.215, 8.776], [2.915, 9.811, 1.565], [3.029, 4.179, 6.413], [2.088, 5.99, 4.209], [3.329, 8.418, 3.788], [10.13, 4.459, 0.933], [6.164, 7.105, 0.757], [2.898, 2.17, 5.319], [1.806, 8.215, 10.424], [5.495, 9.474, 2.367], [0.822, 4.05, 9.223], [1.044, 8.157, 5.125], [3.697, 1.115, 0.288], [1.461, 0.155, 4.504], [0.922, 3.937, 4.414], [10.577, 1.65, 8.965], [3.6, 5.688, 8.397], [8.593, 3.869, 3.056], [7.725, 6.008, 4.609], [5.129, 0.551, 8.116], [3.099, 9.918, 9.272], [7.918, 10.47, 2.944], [10.158, 1.634, 4.672], [2.965, 10.513, 6.705], [6.536, 3.73, 4.715], [6.738, 0.582, 0.715], [4.145, 0.27, 4.319], [1.09, 0.33, 0.019]], "Si": [[6.223, 3.187, 8.58], [1.072, 2.687, 8.418], [3.268, 7.124, 7.587], [7.984, 4.394, 4.464], [2.218, 7.224, 1.046], [0.55, 5.06, 10.443], [4.315, 4.929, 7.025], [9.554, 5.36, 6.688], [4.0, 8.89, 2.352], [2.832, 0.561, 5.243], [1.937, 7.583, 3.909], [3.534, 2.474, 10.088], [0.496, 7.306, 6.38], [2.653, 10.5, 0.113], [7.99, 7.394, 5.422], [6.491, 0.146, 2.245], [10.541, 3.03, 5.388], [3.956, 10.045, 7.915], [7.88, 1.37, 10.436], [8.637, 4.098, 1.446], [0.754, 7.873, 9.235]]}}, "notes_on_the_results": {"known_limit": "Over the 6 cells of amorphous Si₅₅B₄₅ oxynitride with 37% N, 9 of the 108 B atoms have only two neighbours. The learned potential's fast quench often leaves such atoms, so boron's coordination here, and the properties that depend on it, needn't be a real glass's."}, "run_times": ["melt and quench on the learned potential PET-MAD-S 1.6, 6 runs (97 to 100 atoms): 3,770 to 8,884 s each on 4 vCPUs (AMD EPYC, Intel Xeon).", "r²SCAN+rVV10 relaxation in VASP, 6 runs (97 to 100 atoms): 177 to 1,205 s each on 16 vCPUs (AMD EPYC, Intel Xeon).", "r²SCAN response to a field in VASP, 4 runs (97 to 100 atoms): 568 to 1,666 s each on 16 vCPUs (AMD EPYC, Intel Xeon).", "r²SCAN+rVV10 force constants in VASP, 4 runs (97 to 100 atoms): 301 to 498 s each on 16 vCPUs (AMD EPYC, Intel Xeon).", "r²SCAN+rVV10 elastic constants in VASP, 6 runs (97 to 100 atoms): 491 to 2,073 s each on 16 vCPUs (AMD EPYC, Intel Xeon).", "HSE06 levels in VASP, 4 runs (97 to 100 atoms): 86 to 134 s each on 16 vCPUs (AMD EPYC, Intel Xeon).", "r²SCAN optical spectrum in VASP, 4 runs (97 to 100 atoms): 295 to 514 s each on 16 vCPUs (AMD EPYC, Intel Xeon)."]}